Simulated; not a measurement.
{"series": "Guests put into the same voids of amorphous Ru₅₀Ti₅₀, in which only the guest changes", "guest": "Au", "host": "amorphous Ru₅₀Ti₅₀", "what": "One extra Au atom, put in turn into each cell's roomiest void and the roomiest that lies 4.5 Å or more from that, and the lowest way that was found out of the place in which it comes to rest. That can be the site of a host atom, which it has pushed away. These are single hops, often uphill or with neighbours moving too, and not a path across the film.", "method": "Plane-wave PAW DFT in our DFT code, in neutral cells at the host's own lattice, with a Gaussian smearing of 0.1 eV and no vibrational terms. r²SCAN relaxed the atoms to about 0.025 eV/Å, and ran climbing-image elastic bands to 0.06, at the one k-point (¼, ¼, ¼) and without the program's default test that a top has only one unstable direction. Its energies are single points with a search for lower electronic states, on a shifted 2×2×2 mesh, with a smooth cutoff centred on 510 eV, and are extrapolated to no smearing. PBEsol and RPBE have the same structures, scaled to the host's volume in that functional, with no relaxation or search of their own, so a very low barrier can come out negative. They start from r²SCAN's state, or for a foreign guest from V to Ni afresh, with a moment on it.", "search": "The learned potential PET-MAD-S 1.6 let the guest fall, up to six times, to any lower state that it found within 2 Å or behind a barrier under 0.3 eV. It then pulled it in up to 16 directions until it rested in a well 2 Å or more away, and relaxed up to six of those paths. r²SCAN ran up to four of the lowest. From r²SCAN's start, another learned potential then made bands to up to 32 points around the guest, and r²SCAN ran up to three of the lowest. Where r²SCAN met a lower start, both searches proposed again from there, for up to six rounds in all. r²SCAN's lowest band from the last start that moves the guest 1.8 Å or more is given, with any that ends in a well preferred.", "definitions": "The solution energy is the cell's with the guest, less the host's and that of an atom of the guest's element. Where the host relaxed to a lower state once the guest was taken out, that state is the reference (host_settled_by_eV). The barrier is the path's top over its start, and the top over the element is the sum of those two. Any settling of the glass along the path counts in its top and end. An element's reference is its crystal, relaxed in each functional: face-centred cubic Au. A rate is (kT/h) exp(−barrier/kT), with that prefactor assumed, for a guest that is already at the start. It ignores the hop back, and so is no rate of diffusion. Neighbours lie within 0.45 Å of the sum of the two covalent radii. Charges and volumes are Bader's, and are null where the program warned of unstable basins at or beside the guest, and for Be, whose charges proved erratic. Moments are Hirshfeld's, and in a host that is otherwise no magnet a small one on the cell alone may be an artefact. atoms_near lists those within 3.6 Å of the guest, by their x, y and z from it in Å. band is at the one k-point, and gives each image's distance of the guest from its start in Å, and its energy in eV. Of the other bands, an unfinished one was usually stopped as too high, so its top is no saddle, and one to no well ends under 0.05 eV below its top. band's_warnings are the program's own codes. estimated_change_at_a_relaxed_volume_eV comes from the pressures and the bulk modulus, and isn't included in any value.", "lab_check": "This missed its check. In 16 scored cases in glasses of metals alone, the main method's mean barrier was on average 48% from the measured activation energy of diffusion (Hahn et al., 1987; Dörner and Mehrer, 1991; Sharma et al., 1994; Faupel et al., 2003; Rigoni et al., 2024), and too low in all, where our mark was 20%. So these single hops' barriers and rates shouldn't be taken for those of long-range diffusion. Changes between guests in one glass were off by a mean of 0.18 eV, or 65% of their measured size, and 8 of the 8 over 0.3 eV had the right sign. Ag's mean barrier in CuZr was 32% over a doubtful measurement that we had set aside beforehand. No solution energy was checked.", "known_errors": "Sites differ, so in nitrides and carbides a case's mean solution energy has a standard error of about 0.24 eV (34% of its typical size), and its mean barrier one of 0.23 eV (18%). In other hosts those are 0.16 eV (26%) and 0.18 eV (16%). A missed path leaves a barrier too high, and a missed site leaves a solution energy too high and usually its barrier too low. A settling of the glass that no run exposed counts as binding, and leaves a solution energy too low. The later rounds of the search lowered the first round's top by over 0.1 eV in 161 of 791 voids. In 5% of hops the motion across the top is chiefly the host's, so the barrier of the guest's own step may differ. In 15 cases, a search twice as hard from another seed moved 90 solution energies by a mean of 0.24 eV (31% of their mean size): 22 down and 14 up by over 0.1 eV, and at worst by 2.0. It moved 88 barriers by a mean of 0.29 eV (22% of their mean size): 22 down and 24 up by over 0.1 eV, and at worst by 2.5. It moved those 15 cases' mean barriers by a mean of 0.16 eV (12% of their mean size). Going from the one k-point to the mesh moved 1309 barriers of voids and vacancies by a mean of 0.05 eV (5% of their mean size), and a 3×3×3 mesh then moved 16 voids' barriers by a mean of 0.02 eV (1% of their mean size). VASP's r²SCAN, on the same structures, differed from 23 barriers by a mean of 0.005 eV (0.5% of their mean size). The test of a top's order left 13 voids' barriers unchanged, 12 of them in metallic glasses. Three more, in trial cells of nitrides, gave no comparison, as the repeat found a lower start. No larger cell was tried.", "the_host": {"cells": "3 periodic cells with no surface, chosen from four or five for a low energy and no strong Bragg peak, though so small a cell can be partly ordered or demixed. Learned potentials quenched them from the melt (NEP89, under 1 GPa, at about 100 K/ps; PET-MAD-S 1.6 at about 100 and 2000 K/ps). The learned PET-MAD-S 1.6 annealed each briefly and kept whichever of 510 or more local disturbances, swaps of unlike atoms among them, lowered it, and r²SCAN relaxed it to about zero stress. Such a glass can still settle further, and a deposited film can be more porous, less pure or crystalline.", "atoms_in_a_cell": {"Ru": 50, "Ti": 50}, "in_r²SCAN_without_spin": {"density_g_cm3": 8.17, "one_cell's_rough_bulk_modulus_GPa": 200, "states_at_the_Fermi_level_per_eV_and_atom": 0.7, "mean_Bader_charges_e": {"Ru": -1.29, "Ti": 1.29}}}, "over_the_voids": {"solution_energy_eV": {"count": 6, "mean": {"PBEsol": -0.08, "RPBE": 0.06}, "r²SCAN's_range": [1.68], "r²SCAN's_standard_error": 0.43, "methods'_agreement_beyond_0.05_eV": {"on_each_member's_sign": {"agree": 6, "disagree": 0}, "on_each_pair's_order": {"agree": 12, "disagree": 2, "too_close_to_tell": 1}}}, "barrier_eV": {"count": 6, "mean": {"r²SCAN": 1.18, "PBEsol": 1.26, "RPBE": 1.09}, "r²SCAN's_range": [0.45, 1.88], "r²SCAN's_standard_error": 0.2, "methods'_agreement_beyond_0.05_eV": {"on_each_member's_sign": {"agree": 6, "disagree": 0}, "on_each_pair's_order": {"agree": 14, "disagree": 1}}}, "top_over_the_element_eV": {"count": 6, "mean": {"r²SCAN": 1.25, "PBEsol": 1.18, "RPBE": 1.15}, "r²SCAN's_range": [2.13], "r²SCAN's_standard_error": 0.27, "methods'_agreement_beyond_0.05_eV": {"on_each_member's_sign": {"agree": 6, "disagree": 0}, "on_each_pair's_order": {"agree": 15, "disagree": 0}}}}, "voids": [{"cell": 1, "solution_energy_eV": {"PBEsol": 0.71, "RPBE": 0.78}, "barrier_eV": {"PBEsol": 1.02, "RPBE": 0.83}, "top_over_the_element_eV": {"PBEsol": 1.72, "RPBE": 1.61}, "end_over_start_eV": {"PBEsol": 0.73, "RPBE": 0.59}, "barrier_in_VASP_on_the_same_structures_eV": {"r²SCAN": 0.81}, "log10_of_the_hop's_rate_per_s": {"100 °C": {"r²SCAN": 1.8, "PBEsol": -0.8, "RPBE": 1.6, "spread": 2.6}, "400 °C": {"r²SCAN": 7.0, "PBEsol": 5.5, "RPBE": 6.9, "spread": 1.5}}, "in_r²SCAN": {"start's_distance_from_the_void_Å": 0.4, "at_the_start": {"neighbours": {"Ru": {"count": 6, "shortest_Å": 2.65, "mean_Å": 2.78}, "Ti": {"count": 5, "shortest_Å": 2.46, "mean_Å": 2.73}}, "charge_e": -1.13, "volume_Å³": 19.5, "moment_μB": 0.0, "atoms_near": "Ti 0.53 0.31 2.38; Ti -1.12 2.17 -0.62; Ru 2.45 -1.00 -0.06; Ti 0.99 -0.76 -2.34; Ru -1.87 -0.94 -1.65; Ti -1.74 -1.80 1.00; Ru 0.18 -2.65 -0.61; Ru 1.29 1.70 -1.86; Ru -1.54 1.59 1.86; Ru 1.03 2.61 0.76; Ti 1.06 -2.53 1.90; Ti -3.41 0.52 0.06; Ti 3.18 1.35 0.03"}, "host_atoms_displaced_over_1_Å_at_the_start": {}, "rise_in_the_cell's_pressure_on_insertion_GPa": 2.28, "estimated_change_at_a_relaxed_volume_eV": {"solution_energy": -0.12, "barrier": -0.03}, "at_the_top": {"neighbours": {"Ru": {"count": 3, "shortest_Å": 2.6, "mean_Å": 2.73}, "Ti": {"count": 5, "shortest_Å": 2.46, "mean_Å": 2.65}}, "charge_e": -1.17, "volume_Å³": 21.5, "moment_μB": 0.0, "atoms_near": "Ti -0.47 -1.92 1.46; Ti 0.35 2.37 -0.82; Ru -0.44 -0.42 -2.52; Ti 1.68 0.75 1.89; Ti -2.35 1.24 0.01; Ru 1.40 -2.25 -0.71; Ru -0.41 2.22 1.75; Ti 2.00 -0.16 -2.15; Ru 3.33 -0.44 0.10; Ru -1.05 -3.03 -1.26; Ru -3.04 -1.39 -1.03; Ti -1.44 0.18 3.22"}, "moving_most_across_the_top": "the guest", "at_the_end": {"neighbours": {"Ru": {"count": 6, "shortest_Å": 2.6, "mean_Å": 2.93}, "Ti": {"count": 6, "shortest_Å": 2.47, "mean_Å": 2.84}}, "charge_e": -1.19, "volume_Å³": 21.6, "moment_μB": 0.0}, "jump_Å": 1.91, "neighbours_left_behind": 4, "other_atoms_that_moved_over_1_Å": [], "band": [[0.0, 0.0], [0.2, 0.12], [0.4, 0.33], [0.6, 0.47], [0.9, 0.7], [1.2, 0.83], [1.8, 0.66], [1.9, 0.6]], "other_bands'_tops_eV": ["0.93", "0.95", "1.07", "1.20 (unfinished)", "1.53 (unfinished)"], "moved_with_spin": false, "rise_in_the_cell's_pressure_from_start_to_top_GPa": 0.3}}, {"cell": 1, "took_the_site_of_a_host_atom": "Ti", "doubts": ["Some of these results are doubtful; see the notes after them."], "solution_energy_eV": {"r²SCAN": 1.68, "PBEsol": 1.54, "RPBE": 1.54}, "barrier_eV": {"r²SCAN": 0.45, "PBEsol": 0.45, "RPBE": 0.4}, "top_over_the_element_eV": {"r²SCAN": 2.13, "PBEsol": 1.99, "RPBE": 1.94}, "end_over_start_eV": {"r²SCAN": -0.17, "PBEsol": -0.11, "RPBE": -0.03}, "log10_of_the_hop's_rate_per_s": {"100 °C": {"r²SCAN": 6.8, "PBEsol": 6.8, "RPBE": 7.5, "spread": 0.7}, "400 °C": {"r²SCAN": 9.7, "PBEsol": 9.8, "RPBE": 10.1, "spread": 0.4}}, "in_r²SCAN": {"start's_distance_from_the_void_Å": 1.8, "at_the_start": {"neighbours": {"Ru": {"count": 5, "shortest_Å": 2.59, "mean_Å": 2.84}, "Ti": {"count": 6, "shortest_Å": 2.46, "mean_Å": 2.81}}, "charge_e": -1.22, "volume_Å³": 21.4, "moment_μB": 0.0, "atoms_near": "Ti -0.33 -2.40 0.42; Ru 0.41 2.52 -0.42; Ru 1.95 1.11 1.43; Ru -1.90 -1.10 -1.56; Ti 2.46 0.71 -1.05; Ti -0.26 0.64 -2.71; Ti -0.94 1.93 1.80; Ti -2.68 -0.27 0.90; Ru -0.30 -0.40 2.98; Ti 1.00 -2.22 -2.06; Ru 2.74 -1.67 -0.46; Ti -2.68 1.63 -1.37; Ti 2.21 -1.20 2.47"}, "host_atoms_displaced_over_1_Å_at_the_start": {"Ru": 1, "Ti": 1}, "rise_in_the_cell's_pressure_on_insertion_GPa": 2.58, "estimated_change_at_a_relaxed_volume_eV": {"solution_energy": -0.15, "barrier": -0.03}, "at_the_top": {"neighbours": {"Ru": {"count": 4, "shortest_Å": 2.75, "mean_Å": 2.8}, "Ti": {"count": 6, "shortest_Å": 2.48, "mean_Å": 2.73}}, "charge_e": -1.25, "volume_Å³": 20.9, "moment_μB": 0.0, "atoms_near": "Ti -2.23 -1.03 -0.31; Ti 1.85 -1.56 -0.55; Ti 0.57 1.98 1.43; Ru 1.73 1.72 -1.27; Ru 1.29 -0.92 2.29; Ti -1.34 1.15 -2.17; Ru -2.10 1.71 0.80; Ru -0.24 -1.68 -2.30; Ti -1.11 -0.15 2.80; Ti -0.34 -2.68 1.51; Ru 3.23 0.35 0.51; Ru -0.37 3.25 -1.04"}, "moving_most_across_the_top": "Ru, 4.1 Å from the guest", "at_the_end": {"neighbours": {"Ru": {"count": 5, "shortest_Å": 2.66, "mean_Å": 2.91}, "Ti": {"count": 7, "shortest_Å": 2.62, "mean_Å": 2.77}}, "charge_e": -1.32, "volume_Å³": 21.7, "moment_μB": 0.0}, "jump_Å": 2.79, "neighbours_left_behind": 6, "other_atoms_that_moved_over_1_Å": ["Ti 2.2", "Ti 2.0", "Ru 1.4"], "band": [[0.0, 0.0], [0.2, 0.04], [0.5, 0.09], [0.8, 0.17], [1.2, 0.18], [1.5, 0.33], [1.7, 0.45], [1.8, 0.38], [2.2, 0.36], [2.7, -0.09], [2.8, -0.22]], "other_bands'_tops_eV": ["0.70", "0.95 (unfinished)", "0.95 (unfinished)", "1.03 (unfinished)", "1.16 (unfinished)"], "moved_with_spin": false, "rise_in_the_cell's_pressure_from_start_to_top_GPa": 0.26}, "notes_on_the_results": {"doubts": ["The motion across the top is chiefly that of other atoms, so the barrier of the hopping atom's own step may differ."]}}, {"cell": 2, "solution_energy_eV": {"r²SCAN": -0.7, "PBEsol": -0.97, "RPBE": -0.76}, "barrier_eV": {"r²SCAN": 1.88, "PBEsol": 2.04, "RPBE": 1.78}, "top_over_the_element_eV": {"r²SCAN": 1.18, "PBEsol": 1.07, "RPBE": 1.02}, "end_over_start_eV": {"r²SCAN": 0.83, "PBEsol": 0.98}, "log10_of_the_hop's_rate_per_s": {"100 °C": {"r²SCAN": -12.5, "PBEsol": -14.6, "RPBE": -11.1, "spread": 3.5}, "400 °C": {"r²SCAN": -1.0, "PBEsol": -2.1, "RPBE": -0.2, "spread": 1.9}}, "in_r²SCAN": {"start's_distance_from_the_void_Å": 1.0, "at_the_start": {"neighbours": {"Ru": {"count": 6, "shortest_Å": 2.65, "mean_Å": 2.79}, "Ti": {"count": 5, "shortest_Å": 2.54, "mean_Å": 2.83}}, "charge_e": -1.2, "volume_Å³": 21.6, "moment_μB": 0.0, "atoms_near": "Ti 0.50 -2.20 -1.17; Ti -1.27 -0.41 2.20; Ru -1.88 1.74 0.65; Ru 1.53 0.28 -2.21; Ru 2.24 1.56 -0.07; Ru 0.88 1.39 2.33; Ru -0.38 2.24 -1.79; Ru -1.00 -0.60 -2.65; Ti 1.50 -1.54 1.97; Ti -2.75 -1.09 -0.18; Ti 0.30 3.11 0.55; Ti 3.34 -0.80 -0.29"}, "host_atoms_displaced_over_1_Å_at_the_start": {"Ru": 1}, "rise_in_the_cell's_pressure_on_insertion_GPa": 1.83, "estimated_change_at_a_relaxed_volume_eV": {"solution_energy": -0.08, "barrier": -0.07}, "at_the_top": {"neighbours": {"Ru": {"count": 3, "shortest_Å": 2.65, "mean_Å": 2.89}, "Ti": {"count": 6, "shortest_Å": 2.47, "mean_Å": 2.82}}, "charge_e": -1.16, "volume_Å³": 23.7, "moment_μB": 0.0, "atoms_near": "Ti -2.39 0.27 0.60; Ti 1.97 -1.20 -0.96; Ti 0.23 0.71 2.46; Ru 0.31 0.28 -2.62; Ru -0.53 2.65 0.96; Ti 0.75 -2.36 1.61; Ti -1.51 2.17 -1.66; Ru -2.43 -0.29 -2.00; Ti -0.71 -2.16 -2.43; Ru 2.73 1.23 -1.80; Ru -1.86 -1.82 2.34"}, "moving_most_across_the_top": "the guest", "at_the_end": {"neighbours": {"Ru": {"count": 5, "shortest_Å": 2.78, "mean_Å": 2.88}, "Ti": {"count": 6, "shortest_Å": 2.52, "mean_Å": 2.71}}, "charge_e": -1.32, "volume_Å³": 22.5, "moment_μB": 0.0}, "jump_Å": 2.81, "neighbours_left_behind": 7, "other_atoms_that_moved_over_1_Å": ["Ti 1.2"], "band": [[0.0, 0.0], [0.1, 0.09], [0.6, 0.58], [1.1, 1.34], [1.6, 1.83], [2.1, 1.45], [2.6, 0.94], [2.8, 0.81]], "other_bands'_tops_eV": ["1.85", "1.98 (unfinished)", "2.72 (unfinished)", "3.14 (unfinished)"], "moved_with_spin": false, "rise_in_the_cell's_pressure_from_start_to_top_GPa": 0.7}}, {"cell": 2, "solution_energy_eV": {"PBEsol": -0.91, "RPBE": -0.77}, "barrier_eV": {"PBEsol": 1.27, "RPBE": 1.1}, "top_over_the_element_eV": {"PBEsol": 0.36, "RPBE": 0.33}, "end_over_start_eV": {"PBEsol": 0.0, "RPBE": 0.15}, "log10_of_the_hop's_rate_per_s": {"100 °C": {"r²SCAN": -5.0, "PBEsol": -4.3, "RPBE": -1.9, "spread": 3.1}, "400 °C": {"r²SCAN": 3.3, "PBEsol": 3.6, "RPBE": 4.9, "spread": 1.6}}, "in_r²SCAN": {"start's_distance_from_the_void_Å": 1.0, "at_the_start": {"neighbours": {"Ru": {"count": 4, "shortest_Å": 2.79, "mean_Å": 2.83}, "Ti": {"count": 7, "shortest_Å": 2.6, "mean_Å": 2.75}}, "charge_e": -1.3, "volume_Å³": 21.1, "moment_μB": 0.0, "atoms_near": "Ti 0.43 -1.98 -1.63; Ti 1.95 1.73 0.46; Ti 0.47 0.09 2.67; Ti -2.30 -0.42 -1.44; Ti -0.22 2.14 -1.73; Ti -1.79 -1.38 1.60; Ru -0.53 2.70 0.46; Ru 0.60 -2.61 0.94; Ru -2.60 0.79 0.84; Ru 2.40 0.14 -1.56; Ti 2.64 -1.31 0.71; Ru 0.06 0.07 -3.30; Ru -1.79 -2.71 -0.61"}, "host_atoms_displaced_over_1_Å_at_the_start": {"Ru": 1, "Ti": 1}, "rise_in_the_cell's_pressure_on_insertion_GPa": 2.24, "estimated_change_at_a_relaxed_volume_eV": {"solution_energy": -0.12, "barrier": -0.08}, "at_the_top": {"neighbours": {"Ru": {"count": 3, "shortest_Å": 2.57, "mean_Å": 3.0}, "Ti": {"count": 7, "shortest_Å": 2.48, "mean_Å": 2.83}}, "charge_e": -1.36, "volume_Å³": 23.8, "moment_μB": 0.0, "atoms_near": "Ti 0.61 0.54 -2.34; Ru -2.45 -0.73 0.26; Ti 2.60 0.26 -0.10; Ti -0.62 1.00 2.35; Ti 1.13 -1.31 2.02; Ti -1.07 -2.62 0.73; Ti -2.27 1.04 -1.88; Ru -0.38 2.84 -1.39; Ru -2.37 2.19 0.45; Ru 1.92 1.79 1.96; Ti -1.71 -1.86 -2.23"}, "moving_most_across_the_top": "the guest", "at_the_end": {"neighbours": {"Ru": {"count": 6, "shortest_Å": 2.77, "mean_Å": 2.87}, "Ti": {"count": 6, "shortest_Å": 2.61, "mean_Å": 2.78}}, "charge_e": -1.31, "volume_Å³": 21.6, "moment_μB": 0.0, "cell's_moment_μB": 0.4}, "jump_Å": 2.87, "neighbours_left_behind": 7, "other_atoms_that_moved_over_1_Å": ["Ru 2.9", "Ti 2.6", "Ti 2.4", "Ti 1.8", "Ru 1.8", "Ti 1.7", "Ti 1.5", "Ru 1.0"], "band": [[0.0, 0.0], [0.1, -0.01], [0.2, 0.41], [0.2, 0.54], [0.3, 0.61], [1.5, 1.41], [2.5, 0.93], [2.7, 0.73], [2.8, 0.48], [2.9, 0.69], [2.9, 0.39]], "other_bands'_tops_eV": ["1.93", "1.61 (unfinished)", "1.97 (unfinished)", "3.31 (unfinished)", "3.41 (unfinished)"], "moved_with_spin": false, "rise_in_the_cell's_pressure_from_start_to_top_GPa": 0.68}}, {"cell": 3, "took_the_site_of_a_host_atom": "Ti", "solution_energy_eV": {"r²SCAN": -0.75, "PBEsol": -0.92, "RPBE": -0.65}, "barrier_eV": {"r²SCAN": 1.41, "PBEsol": 1.47, "RPBE": 1.24}, "top_over_the_element_eV": {"r²SCAN": 0.65, "PBEsol": 0.55, "RPBE": 0.59}, "end_over_start_eV": {"r²SCAN": 0.5, "PBEsol": 0.67, "RPBE": 0.49}, "log10_of_the_hop's_rate_per_s": {"100 °C": {"r²SCAN": -6.1, "PBEsol": -7.0, "RPBE": -3.9, "spread": 3.1}, "400 °C": {"r²SCAN": 2.6, "PBEsol": 2.1, "RPBE": 3.9, "spread": 1.8}}, "in_r²SCAN": {"start's_distance_from_the_void_Å": 1.5, "at_the_start": {"neighbours": {"Ru": {"count": 4, "shortest_Å": 2.59, "mean_Å": 2.88}, "Ti": {"count": 8, "shortest_Å": 2.55, "mean_Å": 2.93}}, "charge_e": -1.33, "volume_Å³": 23.2, "moment_μB": 0.0, "atoms_near": "Ti 1.98 -0.16 -1.60; Ru -0.50 -2.24 1.20; Ti -0.36 2.15 1.58; Ti -2.21 1.38 -0.75; Ru 1.19 2.39 -0.91; Ru -0.14 0.60 -2.86; Ti 1.13 -0.86 2.56; Ti -1.82 -1.51 -1.74; Ti -2.79 -0.53 1.23; Ti 2.71 1.28 1.09; Ru 2.95 -1.13 0.44; Ti 1.16 -2.99 -0.89"}, "host_atoms_displaced_over_1_Å_at_the_start": {"Ru": 1, "Ti": 4}, "rise_in_the_cell's_pressure_on_insertion_GPa": 1.28, "estimated_change_at_a_relaxed_volume_eV": {"solution_energy": -0.04, "barrier": -0.08}, "at_the_top": {"neighbours": {"Ru": {"count": 3, "shortest_Å": 2.69, "mean_Å": 2.91}, "Ti": {"count": 6, "shortest_Å": 2.56, "mean_Å": 2.76}}, "charge_e": -1.29, "volume_Å³": 23.6, "moment_μB": 0.0, "atoms_near": "Ti 1.97 0.85 -1.40; Ru -1.54 0.70 2.10; Ti -1.92 -0.60 -1.81; Ti 0.95 -0.20 2.57; Ti 1.45 -2.20 -0.88; Ti -1.57 2.26 -0.64; Ti -2.21 -1.70 0.87; Ru 2.88 -0.40 0.58; Ru -0.07 1.43 -2.71; Ru -0.69 -3.16 -1.12; Ti -0.07 3.08 1.60; Ru 1.27 3.26 -0.74"}, "moving_most_across_the_top": "the guest", "at_the_end": {"neighbours": {"Ru": {"count": 4, "shortest_Å": 2.65, "mean_Å": 2.89}, "Ti": {"count": 8, "shortest_Å": 2.61, "mean_Å": 2.81}}, "charge_e": -1.6, "volume_Å³": 22.9, "moment_μB": 0.0}, "jump_Å": 2.4, "neighbours_left_behind": 6, "other_atoms_that_moved_over_1_Å": ["Ru 2.4", "Ti 1.6", "Ti 1.3", "Ru 1.1", "Ti 1.0"], "band": [[0.0, 0.0], [0.1, 0.18], [0.2, 0.81], [0.2, 1.4], [0.2, 1.44], [0.3, 1.41], [0.9, 1.49], [1.5, 1.2], [2.0, 0.82], [2.3, 0.61], [2.4, 0.51]], "other_bands'_tops_eV": ["1.70", "1.81", "2.79", "2.13 (unfinished)"], "moved_with_spin": false, "rise_in_the_cell's_pressure_from_start_to_top_GPa": 0.98}}, {"cell": 3, "took_the_site_of_a_host_atom": "Ti", "solution_energy_eV": {"r²SCAN": 0.24, "PBEsol": 0.05, "RPBE": 0.22}, "barrier_eV": {"r²SCAN": 1.23, "PBEsol": 1.31, "RPBE": 1.16}, "top_over_the_element_eV": {"r²SCAN": 1.46, "PBEsol": 1.36, "RPBE": 1.38}, "end_over_start_eV": {"r²SCAN": 0.97, "PBEsol": 1.09, "RPBE": 0.92}, "log10_of_the_hop's_rate_per_s": {"100 °C": {"r²SCAN": -3.7, "PBEsol": -4.9, "RPBE": -2.8, "spread": 2.1}, "400 °C": {"r²SCAN": 4.0, "PBEsol": 3.3, "RPBE": 4.4, "spread": 1.1}}, "host_settled_by_eV": {"r²SCAN": 0.29}, "in_r²SCAN": {"start's_distance_from_the_void_Å": 1.2, "at_the_start": {"neighbours": {"Ru": {"count": 6, "shortest_Å": 2.71, "mean_Å": 2.85}, "Ti": {"count": 6, "shortest_Å": 2.58, "mean_Å": 2.74}}, "charge_e": -1.18, "volume_Å³": 20.4, "moment_μB": 0.0, "atoms_near": "Ti 2.23 -0.10 -1.29; Ti -2.20 -1.46 -0.19; Ti -0.08 1.44 2.29; Ru -0.16 2.70 -0.07; Ti 0.41 -2.00 1.79; Ru -2.47 0.99 0.57; Ru 1.23 -2.38 -0.74; Ti -1.83 1.23 -1.72; Ru 2.52 -0.34 1.31; Ru 0.43 1.46 -2.48; Ti -0.14 -1.24 -2.75; Ru -1.64 -1.03 2.45"}, "host_atoms_displaced_over_1_Å_at_the_start": {"Ru": 1, "Ti": 1}, "rise_in_the_cell's_pressure_on_insertion_GPa": 1.83, "estimated_change_at_a_relaxed_volume_eV": {"solution_energy": -0.06, "barrier": -0.05}, "at_the_top": {"neighbours": {"Ru": {"count": 3, "shortest_Å": 2.71, "mean_Å": 2.88}, "Ti": {"count": 6, "shortest_Å": 2.52, "mean_Å": 2.75}}, "charge_e": -1.23, "volume_Å³": 22.4, "moment_μB": 0.0, "atoms_near": "Ti -2.49 0.06 0.36; Ti 0.88 -0.11 2.39; Ti 1.83 1.81 -0.41; Ru 1.94 -1.29 -1.40; Ti 0.23 0.15 -2.71; Ru -1.48 -2.30 0.52; Ti -1.20 2.44 -1.36; Ti -1.48 -2.05 -1.70; Ru -1.36 0.57 2.77; Ru 1.06 -2.68 1.67; Ru -2.06 2.51 0.81; Ru -2.47 0.20 -2.40; Ti 0.97 -3.34 -0.86"}, "moving_most_across_the_top": "the guest", "at_the_end": {"neighbours": {"Ru": {"count": 3, "shortest_Å": 2.61, "mean_Å": 2.74}, "Ti": {"count": 7, "shortest_Å": 2.58, "mean_Å": 2.77}}, "charge_e": -1.43, "volume_Å³": 23.2, "moment_μB": 0.0}, "jump_Å": 2.37, "neighbours_left_behind": 7, "other_atoms_that_moved_over_1_Å": ["Ru 1.8", "Ti 1.4"], "band": [[0.0, 0.0], [0.2, 0.16], [0.5, 0.41], [0.8, 0.5], [1.3, 0.53], [1.5, 0.73], [1.6, 1.06], [1.8, 1.21], [2.0, 1.11], [2.3, 0.97], [2.4, 0.92]], "other_bands'_tops_eV": ["1.52", "0.73 (to no well)", "0.73 (to no well)", "1.38 (to no well)", "1.37 (unfinished)"], "moved_with_spin": false, "rise_in_the_cell's_pressure_from_start_to_top_GPa": 0.57}}], "run_times": ["a search for paths on the learned potential PET-MAD-S 1.6 (101 atoms): 2,613 s on 16 vCPUs (Intel Xeon).", "r²SCAN relaxations and elastic bands in our DFT code, for a guest in a void, 12 runs (101 atoms): 61 to 148 s each on one H100.", "searches for saddles and their ends with a learned potential, and not DFT, 6 runs (101 atoms): 18 to 113 s each on one shared H100.", "searches for lower electronic states, and single points in r²SCAN, PBEsol and RPBE, in our DFT code, 8 runs (100 to 101 atoms): 37 to 153 s each on one H100.", "r²SCAN relaxation of an element's crystal in our DFT code (1 atoms): 7 s on 8 vCPUs (AMD EPYC).", "PBEsol relaxation of an element's crystal in our DFT code (1 atoms): 7 s on 8 vCPUs (AMD EPYC).", "RPBE relaxation of an element's crystal in our DFT code (1 atoms): 7 s on 8 vCPUs (AMD EPYC).", "searches for lower electronic states, and single points in r²SCAN, PBEsol and RPBE, in our DFT code, 2 runs (100 atoms): 41 to 43 s each on one H200."]}